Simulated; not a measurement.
{"formula": "C5H16CdCl2O9P2", "space_group": "P-1", "property": "band gap", "method": {"name": "HSE06, without phonons or spin–orbit coupling, but for the values that name the coupling", "program": "dft"}, "notes": ["Coordinates of k are in the reciprocal axes of the conventional cell."], "values": {"band_gap_eV": 6.17, "gap_type": "indirect", "valence_top_at": "zone-boundary point k = (0.5, 0.5, −0.5)", "conduction_bottom_at": "Γ", "least_direct_gap_eV": 6.24, "least_direct_gap_at": "zone-boundary point k = (0.5, 0.5, −0.5)", "band_gap_with_spin_orbit_eV": 6.17}, "structure": {"cell": {"a": 7.393, "b": 8.484, "c": 11.646, "alpha": 98.88, "beta": 98.37, "gamma": 90.35}, "sites": [["Cd", "1a", 0, 0, 0], ["Cd", "1e", 0.5, 0.5, 0], ["H", "2i", -0.0156, 0.3198, 0.0475], ["H", "2i", 0.0393, 0.3865, 0.6384], ["H", "2i", 0.0252, 0.8164, 0.5468], ["H", "2i", 0.0255, 0.8075, 0.7939], ["H", "2i", 0.0953, 0.8897, 0.4248], ["H", "2i", 0.1222, 0.5432, 0.4696], ["H", "2i", 0.1524, 0.6932, 0.0701], ["H", "2i", 0.1551, 0.3313, 0.9084], ["H", "2i", 0.1734, 0.4714, 0.8414], ["H", "2i", 0.1951, 0.9226, 0.8086], ["H", "2i", 0.2588, 0.818, 0.5308], ["H", "2i", 0.2593, 0.1303, 0.666], ["H", "2i", 0.3475, 0.926, 0.2254], ["H", "2i", 0.4319, 0.0374, 0.5895], ["H", "2i", 0.4549, 0.2419, 0.6504], ["H", "2i", 0.4863, 0.1749, 0.852], ["C", "2i", 0.0968, 0.6346, 0.4133], ["C", "2i", 0.1204, 0.8001, 0.4829], ["C", "2i", 0.3968, 0.3376, 0.2684], ["C", "2i", 0.4063, 0.1256, 0.6636], ["C", "2i", 0.4937, 0.9133, 0.223], ["P", "2i", 0.227, 0.4854, 0.224], ["P", "2i", 0.4484, 0.1912, 0.1404], ["O", "2i", 0.0418, 0.4028, 0.1916], ["O", "2i", 0.0406, 0.7388, 0.0336], ["O", "2i", 0.0644, 0.9199, 0.8138], ["O", "2i", 0.2318, 0.6201, 0.334], ["O", "2i", 0.244, 0.3868, 0.8727], ["O", "2i", 0.2716, 0.1187, 0.0759], ["O", "2i", 0.3034, 0.5612, 0.1321], ["O", "2i", 0.4305, 0.9346, 0.7977], ["O", "2i", 0.4291, 0.7237, 0.9233], ["Cl", "2i", 0.3085, 0.2345, 0.3729], ["Cl", "2i", 0.394, 0.5599, 0.6625]], "relaxed_in": "r²SCAN+rVV10", "starting_structure": "a measured one from the Crystallography Open Database"}, "ground_state": {"method": "r²SCAN+rVV10", "program": "dft", "energy_above_hull_meV_per_atom": 158, "band_gap_eV": 4.99, "magnetic_order": "none"}, "notes_on_the_results": {"notes": ["Spin–orbit coupling doesn't change the gap in r²SCAN on this structure, and so is taken not to change HSE06's."], "on_the_method": {"known_error": "In our tests on 19 crystals other than halides to which it gave over 6 eV, HSE06 missed the measured gap, mostly an edge of absorption, by 0.65 eV on average, and was usually too narrow."}}, "run_times": {"this_property": ["HSE06 single point with band energies (70 atoms, 12 k-points, bands at 9 k-points): 37 s on 32 vCPUs (AMD EPYC).", "r²SCAN single point, 2 runs (70 atoms): 10 s (18 k-points) and 33 s (60 k-points) on 16 vCPUs (AMD EPYC).", "r²SCAN single point with band energies, 2 runs (70 atoms, 18 k-points): 22 s (bands at 46 k-points) and 45 s (bands at 65 k-points) on 16 vCPUs (AMD EPYC).", "r²SCAN+SOC single point with band energies (70 atoms, 18 k-points, with a search for the band edges over many further k-points): 45 s on 16 vCPUs (AMD EPYC).", "Together these used 61 vCPU-minutes.", "Of these, the runs added for a study of the band edges with spin–orbit coupling (methods run: r²SCAN, r²SCAN+SOC) used 41 vCPU-minutes.", "A calculation may also rest on runs that weren't added for it."]}}